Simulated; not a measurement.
{"formula": "CdIn4As4Se", "space_group": "R3m", "property": "point defect", "of": {"defect": "interstitial H"}, "method": {"name": "HSE06 supercell at one k-point, with the atoms held where r²SCAN+rVV10 left them after a search in PBEsol, and corrected for its size", "program": "VASP 6.6.1, with our DFT code for the band gap and the permittivities, and pydefect 0.10.1 for the correction", "known_error": "Hydrogen's levels were 0.09 eV from measured ones on average in eight semiconductors."}, "notes": ["Charges from +1 to −1 were calculated, in a supercell of 70 atoms whose images lie 11.4 Å apart. There, at one mean-value k-point, away from Γ, VASP relaxed twelve defect structures with PBEsol, and then, with r²SCAN+rVV10, the best at each charge that the defect held. A relaxation stops, often at its first step in the second functional, once it is predicted to gain under 4 meV more in the first or 8 meV in the second, and that gain is counted. One that runs out of steps may have up to 50 meV left. The size correction (after Kumagai and Oba) uses a static permittivity of 12.9 to 13.0 by axis, from our DFT code's perturbation theory with r²SCAN. That functional gives this crystal a direct gap of only 0.16 eV, so the permittivity is a rough one, from a coarse k-mesh that avoids the points of high symmetry.", "A shallow level's depth isn't the hybrid's own, since the model takes its mass and permittivity from the study in r²SCAN."], "caution": "Some of these results are doubtful; see the notes after them.", "values": {"host_band_gap_eV": 0.43, "stable_charges": [1, 0], "transition_levels": [{"charges": "+1/0", "above_valence_band_eV": 0.43, "below_conduction_band_eV": 0.0, "kind": "shallow donor"}]}, "structure": {"cell": {"a": 4.299, "c": 52.852}, "sites": [["Cd", "3a", 0, 0, 0], ["In", "3a", 0, 0, 0.1983], ["In", "3a", 0, 0, 0.3986], ["In", "3a", 0, 0, 0.5978], ["In", "3a", 0, 0, 0.7984], ["As", "3a", 0, 0, 0.049], ["As", "3a", 0, 0, 0.2484], ["As", "3a", 0, 0, 0.4488], ["As", "3a", 0, 0, 0.8486], ["Se", "3a", 0, 0, 0.6474]], "relaxed_in": "r²SCAN+rVV10", "starting_structure": "a calculated one, made by putting other elements into a structure from the Materials Project or the Crystallography Open Database and relaxing it with the learned potential PET-OMat"}, "ground_state": {"method": "r²SCAN+rVV10", "program": "our DFT code", "energy_above_hull_meV_per_atom": 8, "magnetic_order": "none"}, "notes_on_the_results": {"notes": ["VASP then ran HSE06 on two of the defect's structures and on the perfect cell, with the atoms held. Those are the states that were stable in r²SCAN or might become so, and the hybrid hasn't tested any other charge. The valence-band top is the perfect cell's highest level, moved by r²SCAN's step from its k-point to the true top, and the gap of 0.4 eV is HSE06's by our DFT code.", "As the Fermi level rises through the gap, the defect's charge goes from +1 to 0. (+1/0) is shallow: no deeper state of its electron was found, and a hydrogen-like model with a calculated band mass of 0.054 free-electron masses binds it by under 0.01 eV. No negative state was found to be stable in the gap.", "Counting from the valence-band top, the study from r²SCAN+rVV10's energies, in the same gap, has (+1/0) shallow, under 0.01 eV from the conduction-band bottom by a hydrogen-like model.", "At a charge of +1, it has 1 As at 1.51 Å.", "In HSE06 some of the charge is in a band at a charge of 0, so that state is left out.", "These further numbers aren't settled. A state at a charge of 0 isn't counted, since some of the charge is in a band. If it is counted, then by HSE06's own states, at +1 and 0, (+1/0) lies 1.20 eV inside the conduction band. The energy of so spread an electron depends on the cell. At its one k-point, the perfect crystal's lowest empty level lies 1.43 eV above the conduction-band bottom, and the electron gains up to 0.07 eV by exchange with itself.", "Only its likeliest places were calculated, so a lower one may have been missed. With so narrow a gap in r²SCAN the bands are far from parabolic, so the band mass is rough, and so is a shallow level's depth. Only the nearest neighbours are listed, so longer bonds may be left out.", "The remaining notes are on the crystal's structure and ground state.", "In r²SCAN+rVV10, a gap as narrow as this crystal's is often half the real one, or less."]}, "run_times": {"this_property": ["Our DFT code, r²SCAN single point, 2 runs (10 atoms): 9 s (49 k-points) and 22 s (169 k-points) on 4 vCPUs (AMD EPYC).", "Our DFT code, r²SCAN single point with band energies, 3 runs (10 atoms, 100 k-points): from 14 s (bands at 8 k-points) to 24 s (bands at 55 k-points) on 4 vCPUs (AMD EPYC), summing to 55 s.", "Our DFT code, HSE06 single point (10 atoms, 64 k-points): 96 s on 16 vCPUs (Intel Xeon).", "Our DFT code, HSE06 single point with band energies (10 atoms, 64 k-points, bands at 3 k-points): 1.9 min on 16 vCPUs (Intel Xeon 6975P-C).", "Our DFT code, r²SCAN single point with band energies (10 atoms, 100 k-points, bands at 4 k-points): 31 s on 4 vCPUs (Intel Xeon Platinum 8124M).", "Our DFT code, r²SCAN DFPT permittivity and Born charges with their ground state (10 atoms, 25 k-points): 6.9 min on 4 vCPUs (AMD EPYC).", "Our DFT code, r²SCAN DFPT Γ-point phonons with their ground state (10 atoms, 25 k-points): 43 min on 4 vCPUs (Intel Xeon Platinum 8488C).", "pydefect, finite-size charge corrections, 13 runs: 2 to 4 s each on 4 vCPUs, summing to 39 s.", "Its runs, timed or not, include those on the perfect crystal, and the semilocal search for the defect's structures."]}}